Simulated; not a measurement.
{"formula": "In3SiF7", "space_group": "Cm", "property": "surface energy and band edges", "of": {"face": "(1 1 -2)", "terminations": ["F, with In at 0.08 Å, F at 0.17 Å and 2 F at 1.16 Å beneath it as cut", "F, with F at 0.16 Å and In at 0.33 Å beneath it as cut"]}, "method": {"name": "r²SCAN+rVV10 on a slab", "program": "dft"}, "notes": ["The cut breaks 10.3 In–F (2.29 to 2.66 Å) bonds per nm², besides 5.1 In–F (2.72 to 2.76 Å) contacts, for the two new faces together.", "The slab's two sides differ, so its energy and stress are their means, and any pair of numbers is in the order of the terminations.", "The slab is bare and stoichiometric. A learned potential (PET-OMat) chose its cut and starting positions, from which r²SCAN+rVV10 relaxed it, with its middle held.", "The remaining notes are on the crystal's structure and ground state.", "The gap of a halide in r²SCAN+rVV10 is typically 25 to 35% too narrow, by our tests."], "caution": "Some of these results are doubtful; see the notes after them.", "values": {"mean_surface_energy_J_per_m2": null, "ionisation_energy_eV": null, "electron_affinity_eV": null}, "structure": {"cell": {"a": 7.763, "b": 7.684, "c": 6.874, "beta": 116.73}, "sites": [["In", "2a", 0, 0, 0], ["In", "4b", 0.0281, 0.2422, 0.5516], ["Si", "2a", 0.5291, 0, 0.1073], ["F", "2a", 0.0543, 0, 0.3566], ["F", "2a", 0.3946, 0, 0.2496], ["F", "2a", 0.6687, 0, 0.9796], ["F", "4b", 0.1719, 0.3427, 0.2835], ["F", "4b", 0.3864, 0.1563, 0.9444]], "relaxed_in": "r²SCAN+rVV10", "starting_structure": "a calculated one from the Alexandria database", "slab": {"atoms": 66, "thickness_A": 18.8, "surface_cell": {"a": 5.46, "b": 10.89, "gamma": 101.0}}}, "ground_state": {"method": "r²SCAN+rVV10", "program": "dft", "energy_above_hull_meV_per_atom": 32, "magnetic_order": "none"}, "notes_on_the_results": {"notes": ["More than 3.5 Å below the face, neighbouring atoms move 1.3 Å against each other as the slab relaxes, so it may no longer be a piece of this crystal. So its figures are unreliable, and none is given as a value."], "on_the_method": {"known_error": "None applies, since it gives no value."}}, "run_times": {"this_property": ["The learned potential PET-OMat, first guess at the structure, which DFT may not use (11 atoms): 10 s on 4 vCPUs (AMD EPYC).", "The learned potential PET-OMat, screening and relaxations of candidate slabs, 5 runs (at most 128 atoms): from 1.7 min (1 face) to 8.2 min (12 faces) on 16 vCPUs (AMD EPYC), summing to 17 min.", "r²SCAN+rVV10 single point, 18 runs: from 7 s (22 atoms, 30 k-points) to 4.3 min (55 atoms, 80 k-points, cell with vacuum) on 16 vCPUs (AMD EPYC), summing to 15 min.", "r²SCAN+rVV10 single point, 6 runs: from 10 s (11 atoms, 60 k-points) to 25 s (22 atoms, 40 k-points) on 4 vCPUs (AMD EPYC), summing to 82 s.", "r²SCAN+rVV10 relaxation in a fixed cell, 2 runs (6 k-points, cell with vacuum, 14 steps): 51 s (44 atoms) and 1.7 min (66 atoms) on 16 vCPUs (AMD EPYC).", "r²SCAN+rVV10 single point with band energies (66 atoms, 8 k-points, bands at 22 k-points, cell with vacuum): 76 s on 16 vCPUs (AMD EPYC).", "r²SCAN+rVV10 single point with band energies, 2 runs (11 atoms, 45 k-points, bands at 1 k-point): 6 to 7 s each on 4 vCPUs (AMD EPYC).", "HSE06 single point with band energies (11 atoms, 45 k-points, bands at 6 k-points): 23 s on 16 vCPUs (AMD EPYC).", "Together these used 9.9 vCPU-hours.", "These runs were for 10 cuts of its faces together."]}}